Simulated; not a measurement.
{"title": "Cd dissolved in Ta₂N", "series": ["Cd in conducting nitrides, between the sites", "Cd in conducting nitrides, on a metal's site", "Cd in conducting nitrides, on a non-metal's site", "Guests in Ta₂N, between the sites", "Guests in Ta₂N, on the N site", "Guests in Ta₂N, on the Ta site"], "method": "Plane-wave PAW DFT in our DFT code, in a neutral periodic cell of the ideal crystal, of fixed size, at 0 K, with no zero-point energy or spin–orbit coupling. The learned potential PET-OMat-S 1.0 proposed starting structures, and gives none of the values. r²SCAN relaxed them with quicker settings: a 2×2×2 k-mesh, a smearing of 0.2 eV, coarser grids, larger cores for a host's late metals, and plane waves that fade out around 390 eV. r²SCAN's energies are single points at those structures, on a 6×6×6 mesh (interpolated from a coarser one) with that cutoff at 510 eV and a search for lower electronic and magnetic states, and are extrapolated from a smearing of 0.1 eV to none. PBEsol, RPBE and optB86b-vdW gave single points on the coarse mesh, with spin only where r²SCAN has moments and with those structures stretched to each one's own lattice, and take r²SCAN's correction for the mesh. Tantalum has 13 valence electrons.", "definitions": "A solution energy is that of putting one guest atom in the crystal, and is positive where that costs energy. The guest comes from hexagonal close-packed Cd. A removed host atom goes to a reservoir at either of two limits. Each is where the host meets that pure element (body-centred cubic Ta; N₂ gas) or, if that comes first, where the other element's vacancies cost nothing. Each method has its own limits, which are named as in r²SCAN. These are outer bounds, which ignore antisites, the host's other compounds and any that the guest would form. A relaxation volume is by how much the defect would swell the crystal at a fixed shape (which the bulk modulus also assumes), from the cell's pressure. The strain energy is roughly what that swelling would take off the solution energy, and hasn't been taken off. A route's highest saddle includes the making of any vacancy, and so is its activation energy in equilibrium, along its easiest direction. Routes and sites that aren't listed aren't compared, and may be lower.", "known_errors": "These solution energies haven't been checked against measurements. Interstitials' barriers in compounds haven't been checked against measurements. In compounds, activation energies were on average 51% off the measured ones, and 9 of 10 were too high. That misses our mark for the values. In tests, a final mesh 1.6 times as dense moved 9 solution energies by 0.03 eV on average (0.9% of their size, and 0.06 eV at most). Cells of twice the size moved 15 solution energies by 0.05 eV on average (1.4% of their size, and 0.19 eV at most). VASP in our DFT code's place moved 9 solution energies by 0.01 eV on average (0.3% of their size, and 0.03 eV at most).", "host": {"name": "Ta₂N", "structure": "ε-Fe₂N type, a hexagonal metal with half its octahedral holes filled", "space_group": "P-31m (162)", "r²SCAN lattice constants, Å": [5.29, 5.29, 4.931], "r²SCAN bulk modulus, GPa": 298, "supercell": "108 sites, at least 11.67 Å from their images", "formation energy, eV per atom": {"r²SCAN": -1.03, "PBEsol": -1.06, "RPBE": -0.78, "optB86b-vdW": -1.03}, "r²SCAN mean Bader charges, e": {"Ta": 0.93, "N": -1.86}, "r²SCAN chemical potentials, in eV from the pure elements'": {"Ta-rich": {"Ta": 0.0, "N": -3.09}, "N-rich": {"Ta": -1.54, "N": 0.0}}}, "sites": {"on the Ta site": {"solution energy, eV": {"against pure Ta": {"r²SCAN": 3.3, "PBEsol": 3.34, "RPBE": 3.26, "optB86b-vdW": 3.29}, "Ta-rich": {"r²SCAN": 3.3, "PBEsol": 3.34, "RPBE": 3.26, "optB86b-vdW": 3.29}, "N-rich": {"r²SCAN": 1.76, "PBEsol": 1.76, "RPBE": 2.08, "optB86b-vdW": 1.75}}, "agreement": "r²SCAN, PBEsol, RPBE and optB86b-vdW put its value against pure Ta from 3.26 to 3.34 eV, a spread of 2% of r²SCAN's value.", "in r²SCAN": {"guest's nearest atoms' distances, Å": {"N": [2.34, 2.37, 2.37], "Ta": [2.91, 2.92, 2.92, 2.98, 2.98]}, "guest's Bader charge, e": 0.22, "guest's Bader volume, Å³": 15.4, "guest's moment, μB": 0.0, "relaxation volume, Å³": 3.8, "those distances in the perfect crystal, Å": {"N": [2.14, 2.16, 2.16]}, "guest's distance from the site, Å": 0.17, "largest move of a host atom, Å": 0.21, "strain energy of the fixed cell, eV": 0.01, "atoms around the guest (x y z from it, Å)": "N 2.00 0.00 1.21; N -0.86 1.64 -1.48; N -0.86 -1.64 -1.48; Ta -1.73 0.00 2.34; Ta 0.98 1.52 2.28; Ta 0.98 -1.52 2.28; Ta -2.55 -1.54 -0.17; Ta -2.55 1.54 -0.16; Ta 0.07 3.07 -0.17; Ta 0.07 -3.07 -0.17; Ta -1.72 0.00 -2.60; Ta 2.72 1.52 -0.11; Ta 2.72 -1.52 -0.11; Ta 0.91 1.54 -2.66; Ta 0.91 -1.54 -2.66"}}, "on the N site": {"solution energy, eV": {"against pure N": {"r²SCAN": 10.39, "PBEsol": 10.47, "RPBE": 9.59, "optB86b-vdW": 10.28}, "Ta-rich": {"r²SCAN": 7.3, "PBEsol": 7.3, "RPBE": 7.24, "optB86b-vdW": 7.19}, "N-rich": {"r²SCAN": 10.39, "PBEsol": 10.47, "RPBE": 9.59, "optB86b-vdW": 10.28}}, "agreement": "r²SCAN, PBEsol, RPBE and optB86b-vdW put its value against pure N from 9.59 to 10.47 eV, a spread of 8% of r²SCAN's value.", "in r²SCAN": {"guest's nearest atoms' distances, Å": {"Ta": [2.52, 2.52, 2.52, 2.52, 2.52, 2.52], "N": [3.15, 3.16, 3.17]}, "guest's Bader charge, e": -1.18, "guest's Bader volume, Å³": 19.1, "guest's moment, μB": 0.0, "relaxation volume, Å³": 23.3, "those distances in the perfect crystal, Å": {"Ta": [2.16, 2.16, 2.16, 2.16, 2.16, 2.16]}, "guest's distance from the site, Å": 0.01, "largest move of a host atom, Å": 0.41, "strain energy of the fixed cell, eV": 0.35, "atoms around the guest (x y z from it, Å)": "Ta -1.20 -1.66 -1.46; Ta -2.04 -0.20 1.46; Ta 2.05 -0.20 -1.45; Ta 1.21 -1.66 1.46; Ta -0.84 1.88 -1.45; Ta 0.85 1.88 1.45; N -2.73 -1.57 0.00; N 2.74 -1.57 0.00; N 0.00 3.17 0.00", "each Wyckoff site's energy over the lowest, with the quicker settings, eV": [["1a", 0.65], ["2d", 0.0]]}}, "added, as an interstitial": {"solution energy, eV": {"r²SCAN": 8.93, "PBEsol": 8.81, "RPBE": 8.81, "optB86b-vdW": 8.63}, "agreement": "r²SCAN, PBEsol, RPBE and optB86b-vdW put it from 8.63 to 8.93 eV, a spread of 3% of r²SCAN's value.", "in r²SCAN": {"form": "The guest lies off the sites, 0.82 Å from the nearest. Empty or shared site: N (0.8 Å from the guest). An atom of N (3.2 Å from the guest) lies off the sites, 2.15 Å from an atom of Ta.", "guest's nearest atoms' distances, Å": {"Ta": [2.45, 2.45, 2.45, 2.73, 2.73, 2.73], "N": [3.17]}, "guest's Bader charge, e": -0.94, "guest's Bader volume, Å³": 18.2, "guest's moment, μB": 0.0, "relaxation volume, Å³": 24.5, "atoms around the guest (x y z from it, Å)": "Ta -1.42 -1.87 -0.68; Ta -0.91 2.17 -0.68; Ta 2.33 -0.29 -0.68; Ta -1.82 -0.06 2.03; Ta 0.96 -1.55 2.03; Ta 0.86 1.61 2.03; N 0.00 0.00 3.17; N -2.79 -1.57 0.88; N 0.04 3.20 0.88; N 2.75 -1.63 0.88; Ta -1.76 0.02 -2.84; Ta 0.86 -1.53 -2.84; Ta 0.90 1.51 -2.84", "strain energy of the fixed cell, eV": 0.39}}}, "compared": {"Ta-rich": {"lowest of these sites": {"r²SCAN": "Ta site", "PBEsol": "Ta site", "RPBE": "Ta site", "optB86b-vdW": "Ta site"}, "each route's highest saddle over the guest on its lowest site, eV": {"as an interstitial": {"r²SCAN": 7.02, "PBEsol": 6.7, "RPBE": 6.81, "optB86b-vdW": 6.53}, "by Ta vacancies": {"r²SCAN": 6.06, "PBEsol": 6.33, "RPBE": 5.56, "optB86b-vdW": 6.08}}, "lowest of these routes": {"r²SCAN": "by Ta vacancies", "PBEsol": "by Ta vacancies", "RPBE": "by Ta vacancies", "optB86b-vdW": "by Ta vacancies"}}, "N-rich": {"lowest of these sites": {"r²SCAN": "Ta site", "PBEsol": "Ta site", "RPBE": "Ta site", "optB86b-vdW": "Ta site"}, "each route's highest saddle over the guest on its lowest site, eV": {"as an interstitial": {"r²SCAN": 8.57, "PBEsol": 8.29, "RPBE": 7.99, "optB86b-vdW": 8.08}, "by Ta vacancies": {"r²SCAN": 4.52, "PBEsol": 4.75, "RPBE": 4.39, "optB86b-vdW": 4.53}}, "lowest of these routes": {"r²SCAN": "by Ta vacancies", "PBEsol": "by Ta vacancies", "RPBE": "by Ta vacancies", "optB86b-vdW": "by Ta vacancies"}}}, "run_times": ["r²SCAN relaxation of the perfect supercell, in our DFT code (108 atoms): 62 s on 16 vCPUs (AMD EPYC).", "r²SCAN single points at the full cutoff, on the fine mesh with a search for lower electronic states, and on the coarse mesh, in our DFT code (108 atoms): 356 s on 32 vCPUs (AMD EPYC).", "single points in PBEsol, RPBE, optB86b-vdW, in our DFT code (108 atoms): 112 s on 8 vCPUs (AMD EPYC).", "relaxations of a reference crystal or molecule in each functional, in our DFT code, 8 runs (1 to 9 atoms): 5 to 60 s each on 8 vCPUs (AMD EPYC).", "a search for single sites' forms with the learned potential PET-OMat-S 1.0, which only proposes structures, 2 runs (108 atoms): 57 to 188 s each on 4 vCPUs (AMD EPYC).", "r²SCAN relaxations of one site, in our DFT code, 2 runs (108 atoms): 87 to 378 s each on 8 vCPUs (AMD EPYC 9755).", "r²SCAN single points at the full cutoff, on the fine mesh with a search for lower electronic states, and on the coarse mesh, in our DFT code, 7 runs (108 to 109 atoms): 33 to 41 s each on one H100.", "single points in PBEsol, RPBE, optB86b-vdW, in our DFT code, 3 runs (108 to 109 atoms): 10 to 31 s each on one H100.", "a search for forms and paths with the learned potential PET-OMat-S 1.0, which only proposes structures (109 atoms): 1,038 s on 8 vCPUs (Intel Xeon).", "a stretch of the search for the lowest path, which is many r²SCAN relaxations and elastic bands, in our DFT code (109 atoms): 722 s on one H100."]}